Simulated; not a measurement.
{"formula": "NbMnGe", "space_group": "P-62m", "property": "relaxed structure and formation energy", "method": {"name": "r²SCAN", "program": "dft", "known_error": "On magnetic metals in our tests, it missed measured formation enthalpies by 0.08 eV per atom and volumes by 2% on average."}, "notes": ["A learned potential took the relaxation's first steps, and DFT finished it. No distortion of lower symmetry was looked for, except any that an order of spins or orbitals brings, so the crystal may be unstable against one.", "The hull is built from a list of measured and predicted phases of these elements, in the same method. Most of those were relaxed by a learned potential and then loosely by DFT, which in a few left the potential's cell as it was.", "In our tests the cohesive energies of 22 transition metals missed by 0.4 eV per atom on average, and a compound carries its elements' errors in proportion.", "The states at the Fermi level are averaged over about 0.1 eV.", "A label such as Ge1 counts that element's sites, in the structure's order.", "The formation energy is relative to bcc Nb, antiferromagnetic δ-Mn (lower in r²SCAN than its usual form) and diamond Ge.", "The relaxed crystal is itself among the listed phases, one from the Materials Project.", "A non-collinear magnetic order, of which none was calculated, may be lower.", "r²SCAN can give a metal moments that are too large, or that the real one lacks, and can choose the wrong order.", "r²SCAN's large moments on Mn made several metals' volumes over 5% too large in our tests."], "caution": "Some of these results are doubtful; see the notes after them.", "structure": {"cell": {"a": 6.649, "c": 3.618}, "sites": [["Nb", "3f", 0.4114, 0, 0], ["Mn", "3g", 0.7486, 0, 0.5], ["Ge", "1a", 0, 0, 0], ["Ge", "2d", "1/3", "2/3", 0.5]], "relaxed_in": "r²SCAN", "before_relaxation": {"source": "a measured one from the Crystallography Open Database", "space_group": "P-62m", "cell": {"a": 6.54, "c": 3.631}, "sites": [["Nb", "3f", 0.418, 0, 0], ["Mn", "3g", 0.748, 0, 0.5], ["Ge", "1a", 0, 0, 0], ["Ge", "2d", "1/3", "2/3", 0.5]]}}, "values": {"formation_energy_eV_per_atom": -0.433, "energy_above_hull_meV_per_atom": 0, "cohesive_energy_eV_per_atom": 4.95, "band_gap_eV": 0.0, "states_at_fermi_level_per_eV_per_atom": 0.57, "unenhanced_sommerfeld_coefficient_mJ_per_K2_per_mol_of_atoms": 1.33, "density_g_per_cm3": 7.93, "volume_Å3_per_atom": 15.39, "magnetic_order": "antiferromagnetic", "kind_of_order_is_decided_in_this_method": true, "net_moment_μB_per_formula_unit": 0.0, "dimensions_of_bonding": 3, "is_polar": false, "nearest_neighbours_Å": {"Mn–Ge": 2.46, "Nb–Ge": 2.7}, "neighbours": {"Nb": "5 Ge (4 at 2.70 and 1 at 2.74 Å), 6 Mn (2 at 2.88 and 4 at 3.00 Å) and 4 Nb at 3.48 Å", "Mn": "4 Ge (2 at 2.46 and 2 at 2.53 Å), 6 Nb (2 at 2.88 and 4 at 3.00 Å) and 2 Mn at 2.90 Å", "Ge1": "6 Mn at 2.46 Å and 3 Nb at 2.74 Å", "Ge2": "3 Mn at 2.53 Å and 6 Nb at 2.70 Å"}, "shortest_distances_of_other_pairs_Å": {"Ge–Ge": 3.62}, "lowest_mixture_of_other_formulas": [{"formula": "Nb5Ge3", "space_group": "I4/mcm", "share_of_atoms": 0.533, "formation_energy_eV_per_atom": -0.555, "structure_is_from": "Alexandria"}, {"formula": "Mn5Ge2", "space_group": "Ibam", "share_of_atoms": 0.467, "formation_energy_eV_per_atom": -0.169, "structure_is_from": "the Materials Project"}], "energy_above_that_mixture_meV_per_atom": -58}, "measured": ["Measured at an unlisted temperature: a = 6.540 Å and c = 3.631 Å (Comptes Rendus Hebdomadaires des Seances de l'Academie des Sciences, Serie C, Sciences Chimiques 266, 615, 1968; COD 1008964). The relaxed volume is 3.0% larger. In the measured cell, the relaxed fractional coordinates put every atom within 0.05 Å of its measured place.", "Measured: volume 14.94 Å³/atom (diffraction)."], "notes_on_the_results": {"notes": ["Another structure of this formula, one built by analogy with a form of NbNiGe, in space group Pnma, lies 16 meV per atom above the crystal.", "In its magnetic order, a distortion shifts atoms by up to 0.02 Å, which is averaged out in the structure that is given."]}, "run_times": {"relaxation_and_ground_state": ["r²SCAN single point, 5 runs (9 atoms, spin-polarised): from 27 s (112 k-points) to 58 s (896 k-points) on 4 vCPUs (AMD EPYC), summing to 3.5 min.", "r²SCAN single point, 9 runs (18 atoms, spin-polarised): from 12 s (6×6×6 k-mesh, light settings) to 44 s (198 k-points, light settings) on 16 vCPUs, summing to 4.3 min.", "r²SCAN relaxation, 4 runs (spin-polarised, 6 steps): from 79 s (9 atoms, 360 k-points) to 2.9 min (18 atoms, 144 k-points) on 16 vCPUs, summing to 7.8 min.", "r²SCAN single point with band energies (18 atoms, 360 k-points, bands at 167 k-points, spin-polarised): 2.4 min on 16 vCPUs (AMD EPYC).", "Together these used 4.1 vCPU-hours."]}}